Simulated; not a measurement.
{"formula": "Cs3GaSe3", "space_group": "P2_1/c", "property": "Bader charges", "method": {"name": "r²SCAN+rVV10, with Bader's analysis of the density", "program": "our DFT code", "known_error": "In our tests on over 100 crystals, our DFT code's and VASP's mean charges of an element differed by 0.01 e in the median, and by about 0.3 e at most, in perchlorates, where our DFT code's match a calculation with all the electrons."}, "notes": ["Sites are numbered by element in the order of the structure's list, and are given only where an element's atoms differ by 0.05 e or more.", "A Bader charge is not an oxidation state: in a salt it's usually smaller, and in an alloy it also counts how the atoms share the space.", "Our own script averages the atoms' charges, and gives any maximum of the density on a bond between two like atoms of a non-metal or metalloid to those atoms.", "The remaining notes are on the crystal's structure and ground state.", "The gap in r²SCAN+rVV10 is typically 20 to 30% too narrow, by our tests."], "values": {"mean_charges_e": {"Cs": 0.78, "Ga": 1.04, "Se": -1.12}, "charges_of_unlike_sites_e": {"Se1": -1.17, "Se2": -1.03, "Se3": -1.16}, "mean_basin_volumes_Å3": {"Cs": 39.3, "Ga": 14.4, "Se": 42.1}}, "structure": {"cell": {"a": 8.475, "b": 13.57, "c": 11.113, "beta": 125.89}, "sites": [["Cs", "4e", 0.1198, 0.1274, 0.4903], ["Cs", "4e", 0.1434, 0.0813, 0.8838], ["Cs", "4e", 0.3719, 0.6885, 0.5846], ["Ga", "4e", 0.4299, 0.0583, 0.3392], ["Se", "4e", 0.147, 0.1608, 0.1956], ["Se", "4e", 0.3643, 0.6065, 0.8925], ["Se", "4e", 0.3896, 0.5592, 0.2632]], "relaxed_in": "r²SCAN+rVV10", "starting_structure": "a calculated one from the Materials Project"}, "ground_state": {"method": "r²SCAN+rVV10", "program": "our DFT code", "energy_above_hull_meV_per_atom": 0, "magnetic_order": "none"}, "run_times": {"this_property": ["Our DFT code, r²SCAN+rVV10 single point with Bader charges (28 atoms, 40 k-points): 84 s on 16 vCPUs (Intel Xeon)."]}}